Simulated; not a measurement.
{"formula": "RuRh3Al4", "space_group": "Pmmm", "property": "relaxed structure and formation energy", "method": {"name": "r²SCAN", "program": "dft", "known_error": "On alloys and other crystals with few anions or none in our tests, it missed measured formation enthalpies by 0.05 eV per atom and volumes by 1.5% on average. Its competing phases and elements may have used any of our builds. Put on one zero, their energies agreed within 0.13 meV per atom in nine of ten, but about one magnetic run in fifty ended in another state."}, "notes": ["A learned potential took the relaxation's first steps, and DFT finished it. No distortion of lower symmetry was looked for, except any that an order of spins or orbitals brings, so the crystal may be unstable against one.", "The hull is built from a list of measured and predicted phases of these elements, in the same method. Most of those were relaxed by a learned potential and then loosely by DFT, which in a few left the potential's cell as it was.", "In our tests the cohesive energies of 22 transition metals missed by 0.4 eV per atom on average, and a compound carries its elements' errors in proportion.", "The states at the Fermi level are averaged over about 0.1 eV.", "A label such as Rh1 counts that element's sites, in the structure's order.", "The formation energy is relative to hcp Ru, fcc Rh and fcc Al.", "Our list of phases has no other structure of this formula, so none was compared."], "values": {"formation_energy_eV_per_atom": -1.1, "energy_above_hull_meV_per_atom": 0, "cohesive_energy_eV_per_atom": 5.72, "band_gap_eV": 0.0, "states_at_fermi_level_per_eV_per_atom": 0.17, "unenhanced_sommerfeld_coefficient_mJ_per_K2_per_mol_of_atoms": 0.39, "density_g_per_cm3": 8.15, "volume_Å3_per_atom": 13.18, "magnetic_order": "none", "dimensions_of_bonding": 3, "is_polar": false, "nearest_neighbours_Å": {"Rh–Al": 2.55, "Ru–Al": 2.55}, "neighbours": {"Ru": "8 Al (4 at 2.55 and 4 at 2.58 Å), 2 Ru at 2.98 Å and 4 Rh at 3.00 Å", "Rh1": "8 Al (4 at 2.58 and 4 at 2.61 Å) and 6 Rh (4 at 2.95 and 2 at 2.98 Å)", "Rh2": "8 Al (2 at 2.55, 4 at 2.58 and 2 at 2.61 Å), 4 Rh (2 at 2.95 and 2 at 2.98 Å) and 2 Ru at 3.00 Å", "Al1": "4 Ru at 2.58 Å, 4 Rh at 2.61 Å and 6 Al (4 at 2.94 and 2 at 2.98 Å)", "Al2": "8 Rh (4 at 2.55 and 4 at 2.58 Å) and 6 Al (2 at 2.98 and 4 at 3.00 Å)", "Al3": "2 Ru at 2.55 Å, 6 Rh (4 at 2.58 and 2 at 2.61 Å) and 6 Al (2 at 2.94, 2 at 2.98 and 2 at 3.00 Å)"}, "lowest_mixture_of_other_formulas": [{"formula": "RuRh5Al6", "space_group": "Immm", "share_of_atoms": 0.75, "formation_energy_eV_per_atom": -1.133, "structure_is_by_analogy": true}, {"formula": "RuRhAl2", "space_group": "Fm-3m", "share_of_atoms": 0.25, "formation_energy_eV_per_atom": -0.995, "structure_is_from": "the Materials Project"}], "energy_above_that_mixture_meV_per_atom": -1}, "structure": {"cell": {"a": 2.985, "b": 4.201, "c": 8.408}, "sites": [["Ru", "1a", 0, 0, 0], ["Rh", "1c", 0, 0, 0.5], ["Rh", "2r", 0, 0.5, 0.254], ["Al", "1f", 0.5, 0.5, 0], ["Al", "1h", 0.5, 0.5, 0.5], ["Al", "2s", 0.5, 0, 0.2454]], "relaxed_in": "r²SCAN", "before_relaxation": {"source": "a calculated one from the Alexandria database", "space_group": "Pmmm", "cell": {"a": 3.006, "b": 4.236, "c": 8.481}, "sites": [["Ru", "1a", 0, 0, 0], ["Rh", "1c", 0, 0, 0.5], ["Rh", "2r", 0, 0.5, 0.254], ["Al", "1f", 0.5, 0.5, 0], ["Al", "1h", 0.5, 0.5, 0.5], ["Al", "2s", 0.5, 0, 0.2449]]}}, "notes_on_the_results": {"notes": ["The relaxed crystal is itself among the listed phases, one from Alexandria.", "No lower state came from starting with parallel or opposed spins."]}, "run_times": {"relaxation_and_ground_state": ["The learned potential PET-MAD, first guess at the structure, which DFT may not use (8 atoms): 12 s on 4 vCPUs (AMD EPYC).", "r²SCAN single point, 9 runs (8 atoms): from 7 s (288 k-points, light settings) to 16 s (288 k-points, spin-polarised, light settings) on 4 vCPUs, summing to 96 s.", "r²SCAN single point, 4 runs (16 atoms, spin-polarised, light settings): from 7 s (189 k-points) to 11 s (168 k-points) on 16 vCPUs (AMD EPYC), summing to 36 s.", "r²SCAN relaxation (8 atoms, 378 k-points, 5 steps): 8 s on 16 vCPUs (AMD EPYC).", "r²SCAN single point with band energies (8 atoms, 420 k-points, bands at 366 k-points): 8 s on 16 vCPUs (AMD EPYC).", "Together these used 21 vCPU-minutes."]}}